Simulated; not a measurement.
{"formula": "SiC", "space_group": "R3m", "property": "point defect", "of": {"defect": "C on Si's site", "site": ["Si", "3a", 0, 0, 0.2917]}, "method": {"name": "r²SCAN supercell at one k-point, searched from several starting structures in PBEsol, corrected for its size, and set against HSE06's band edges", "program": "VASP 6.6.1, with our DFT code for the band edges and the permittivity, and pydefect 0.10.1 for the correction"}, "notes": ["An electron that might trap itself beside it wasn't sought. Only the nearest neighbours are listed, so longer bonds may be left out. HSE06 often makes so wide a gap too narrow, by a few tenths of an eV or, in the widest, by over 2 eV, so levels may lie further from one edge or both than is given, and one just inside the true gap may be missed. The edges' error also passes into the formation energies of charged states, and of those with a shallow or localised carrier.", "The remaining notes are on the crystal's structure and ground state.", "The gap in r²SCAN is typically 20 to 30% too narrow, by our tests."], "caution": "Some of these results are doubtful; see the notes after them.", "structure": {"cell": {"a": 3.079, "c": 60.41}, "sites": [["Si", "3a", 0, 0, 0], ["Si", "3a", 0, 0, 0.0834], ["Si", "3a", 0, 0, 0.2083], ["Si", "3a", 0, 0, 0.2917], ["Si", "3a", 0, 0, 0.4584], ["Si", "3a", 0, 0, 0.5833], ["Si", "3a", 0, 0, 0.7084], ["Si", "3a", 0, 0, 0.8333], ["C", "3a", 0, 0, 0.0312], ["C", "3a", 0, 0, 0.1146], ["C", "3a", 0, 0, 0.2395], ["C", "3a", 0, 0, 0.3229], ["C", "3a", 0, 0, 0.4896], ["C", "3a", 0, 0, 0.6147], ["C", "3a", 0, 0, 0.7397], ["C", "3a", 0, 0, 0.8646]], "relaxed_in": "r²SCAN", "starting_structure": "a measured one from the Crystallography Open Database"}, "values": {"host_band_gap_eV": 2.61, "stable_charges": [0], "transition_levels": [], "formation_energy_with_fermi_level_at_valence_band_top_eV": {"0": 3.4}, "formation_energy_with_fermi_level_in_mid_gap_eV": 3.4, "growth_for_these_energies": {"favours_the_defect": "most", "chemical_potentials_from_elements_at_0_K_eV": {"C": 0.0, "Si": -0.6}, "in_equilibrium_with": ["elemental C"]}, "opposite_growth": {"chemical_potentials_from_elements_at_0_K_eV": {"C": -0.6, "Si": 0.0}, "in_equilibrium_with": ["elemental Si"], "adds_to_formation_energy_eV": 1.2}}, "ground_state": {"method": "r²SCAN", "program": "our DFT code", "energy_above_hull_meV_per_atom": 0, "magnetic_order": "none"}, "notes_on_the_results": {"notes": ["Charges from +2 to −2 were calculated, in a supercell of 144 atoms whose images lie 9.2 Å apart. There, at one mean-value k-point, away from Γ, VASP relaxed 17 defect structures with PBEsol, and then, with r²SCAN, the best at each charge that the defect held. A relaxation stops, often at its first step in the second functional, once it is predicted to gain under 4 meV more in the first or 8 meV in the second, and that gain is counted. One that runs out of steps may have up to 50 meV left. The size correction (after Kumagai and Oba) uses a static permittivity of 9.8 to 10.1 by axis. Of three sites it is on the one that is lowest at a charge of 0, by 0.02 and 0.05 eV in PBEsol. Its other charges were started only there, and on another site its levels may differ. Of the eight sites that Si has, only three were calculated.", "Aligned by the mean electrostatic potential, HSE06's valence-band top lies 0.49 eV below r²SCAN's, and its conduction-band bottom 0.02 eV above r²SCAN's, whose gap is 2.10 eV with the supercell's settings. Unless it is said below, a deep level stays put while those edges move, so its depth changes by that edge's shift.", "The defect is neutral at every Fermi level, with no level in the gap.", "At a charge of 0, it has 4 C at 1.68 Å, where Si had 4 C at 1.89 Å."], "on_the_method": {"known_error": "This sort of defect wasn't checked systematically, but donors' levels deeper than 0.1 eV were 0.4 eV from measured ones on average, and anion vacancies' 0.6 eV; formation energies were 0.5 eV off for Schottky and Frenkel pairs, nearly all in halides, and a like calculation of neutral oxygen vacancies was 0.8 eV off."}}, "run_times": {"this_property": ["Our DFT code, r²SCAN single point (16 atoms, 64 k-points): 6 s on 4 vCPUs (Intel Xeon 6975P-C).", "Our DFT code, HSE06 single point with band energies (16 atoms, 64 k-points, bands at 1 k-point): 32 s on 16 vCPUs (Intel Xeon).", "Our DFT code, r²SCAN single point with band energies (16 atoms, 121 k-points, bands at 4 k-points): 5 s on 4 vCPUs (AMD EPYC 9R45).", "Our DFT code, r²SCAN DFPT Γ-point phonons, permittivity and Born charges with their ground state (16 atoms, 64 k-points, further k-points of its own for the field's response): 25 s on 16 vCPUs (AMD EPYC).", "pydefect, finite-size charge corrections, 14 runs: 2 to 4 s each on 4 vCPUs (AMD EPYC), summing to 38 s.", "Its runs, timed or not, include those on the perfect crystal, and any on an element, but not those behind its hull of competing phases."]}}